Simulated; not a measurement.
{"formula": "InAlO3", "space_group": "P6_3/mmc", "property": "point defect", "of": {"defect": "Si on Al's site"}, "method": {"name": "DD-RSH-CAM supercell at one k-point, with the atoms held where r²SCAN left them after a search in PBEsol, and corrected for its size", "program": "VASP 6.6.1, with our DFT code for the band gap and the permittivities, and pydefect 0.10.1 for the correction", "known_error": "Seventeen donors' levels were 0.19 eV from measured ones on average, but the six deeper than 0.1 eV were 0.4 off and the worst 1.7."}, "notes": ["Charges from +1 to −1 were calculated, in a supercell of 90 atoms whose images lie 9.8 Å apart. There, at one mean-value k-point, away from Γ, VASP relaxed eleven defect structures with PBEsol, and then, with r²SCAN, the best at each charge that the defect held. A relaxation stops, often at its first step in the second functional, once it is predicted to gain under 4 meV more in the first or 8 meV in the second, and that gain is counted. One that runs out of steps may have up to 50 meV left. The size correction (after Kumagai and Oba) uses a static permittivity of 8.9 to 11.7 by axis.", "VASP then ran DD-RSH-CAM on four of the defect's structures and on the perfect cell, with the atoms held. Those are the states that were stable in r²SCAN or might become so, and the hybrid hasn't tested any other charge. The valence-band top is the perfect cell's highest level, moved by r²SCAN's step from its k-point to the true top, and the gap of 5.5 eV is DD-RSH-CAM's by our DFT code. DD-RSH-CAM's share of exact exchange falls from 100% at short range to 28% at long range, which is the inverse of the crystal's electronic permittivity, and is half way between at 0.3 Å.", "Only the nearest neighbours are listed, so longer bonds may be left out.", "The remaining notes are on the crystal's structure and ground state.", "The gap in r²SCAN is typically 20 to 30% too narrow, by our tests."], "caution": "Some of these results are doubtful; see the notes after them.", "values": {"host_band_gap_eV": 5.55, "stable_charges": [1, 0], "transition_levels": [{"charges": "+1/0", "above_valence_band_eV": 5.5, "below_conduction_band_eV": 0.04, "kind": "shallow donor"}]}, "structure": {"cell": {"a": 3.251, "c": 11.871}, "sites": [["In", "2a", 0, 0, 0], ["Al", "2c", "1/3", "2/3", 0.25], ["O", "2b", 0, 0, 0.25], ["O", "4f", "1/3", "2/3", 0.0917]], "relaxed_in": "r²SCAN", "starting_structure": "a calculated one from the Materials Project"}, "ground_state": {"method": "r²SCAN", "program": "our DFT code", "energy_above_hull_meV_per_atom": 32, "magnetic_order": "none"}, "notes_on_the_results": {"notes": ["As the Fermi level rises through the gap, the defect's charge goes from +1 to 0. (+1/0) is shallow: no deeper state of its electron was found, and a hydrogen-like model with a calculated band mass of 0.3 free-electron masses binds it by roughly 0.042 eV. No negative state was found to be stable in the gap.", "Counting from the valence-band top, the study from r²SCAN's energies, in HSE06's gap of 4.1 eV, has (+1/0) shallow, about 0.042 eV from the conduction-band bottom by a hydrogen-like model.", "At a charge of +1, it has 5 O at 1.74 to 1.81 Å, where Al had 5 O at 1.88 Å.", "At a charge of −1 the extra electrons spread widely from each of the search's usual starting structures that settled in PBEsol, whose conduction band lies too low. So four distorted starting structures were relaxed again at a k-point where that band lies 1.21 eV higher. The lowest structure that kept those electrons localised was relaxed in r²SCAN at the usual k-point, and kept them there too.", "These further numbers aren't settled. Another state at a charge of 0 isn't counted, since some of the charge is in a band. If it is counted, then by DD-RSH-CAM's own states, at +1, 0 and −1, (+1/0) lies 0.02 eV inside the conduction band. The energy of so spread an electron depends on the cell. At its one k-point, the perfect crystal's lowest empty level lies 0.76 eV above the conduction-band bottom, and the electron gains up to 0.49 eV by exchange with itself.", "A shallow level's depth isn't the hybrid's own, since the model takes its mass and permittivity from the study in r²SCAN. In our tests on nine oxides of Zn, Cd or main-group metals, DD-RSH-CAM's gap was always wider than the measured one, by 0.7 eV on average. So this gap may be too wide, and levels may lie nearer one edge or both than is given.", "The remaining notes are on the crystal's structure and ground state.", "An estimate puts this formula's other structure higher. It rests on a stored DFT result in our DFT code's r²SCAN+rVV10, shifted by a fit to the scale of our DFT code's r²SCAN. Only the shift depends on a structure that a learned potential relaxed."]}, "run_times": {"this_property": ["Our DFT code, r²SCAN DFPT permittivity and Born charges with their ground state (10 atoms, 98 k-points, further k-points of its own for the field's response): 10 s on 4 vCPUs (AMD EPYC 9R45).", "Our DFT code, RPA@r²SCAN dielectric matrix at one q-point with its ground state (10 atoms, 9 k-points, 975 empty bands, 150 eV screening cutoff): 5 s on 16 vCPUs (AMD EPYC).", "Our DFT code, DD-RSH-CAM single point (10 atoms, 72 k-points): 9 s on 16 vCPUs (Intel Xeon).", "Our DFT code, DD-RSH-CAM's screened stand-in single point with band energies (10 atoms, 72 k-points, bands at 1 k-point): 36 s on 16 vCPUs (AMD EPYC).", "Our DFT code, r²SCAN single point (10 atoms, 98 k-points): 3 s on 4 vCPUs (AMD EPYC 9R45).", "Our DFT code, HSE06 single point with band energies (10 atoms, 72 k-points, bands at 1 k-point): 7 s on 16 vCPUs (AMD EPYC).", "Our DFT code, r²SCAN single point with band energies (10 atoms, 243 k-points, bands at 4 k-points): 6 s on 4 vCPUs (AMD EPYC 7R13).", "Our DFT code, r²SCAN DFPT Γ-point phonons, permittivity and Born charges with their ground state (10 atoms, 98 k-points, further k-points of its own for the field's response): 20 s on 4 vCPUs (AMD EPYC 9R45).", "pydefect, finite-size charge corrections, 14 runs: 2 s each on 4 vCPUs, summing to 28 s.", "Its runs, timed or not, include those on the perfect crystal, and the semilocal search for the defect's structures."]}}